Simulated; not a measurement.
{"formula": "WMoO4", "space_group": "P-1", "property": "surface energy and work function", "of": {"face": "(0 0 1)", "termination": "O, with O at 0.17 Å and Mo at 0.61 Å beneath it as cut"}, "method": {"name": "r²SCAN on a slab", "program": "dft", "known_error": "In our r²SCAN tests on four faces of Fe and Ni, work functions were 0.25 to 1.0 eV too low, and Fe's mean surface energy matched measurement; other magnets' are untested."}, "notes": ["Those differ slightly, which adds to the error of any difference between the runs, and can by itself fail a check.", "The slab was started in the crystal's magnetic order, and no other was tried at the face.", "The surface stress is rough: in our test on one face of a metal, it went from 0.8 to 1.9 N/m with the mesh and the thickness.", "The moments are sizes, for each element's outermost atoms, however deep those lie. Each is within a sphere whose radius is about 0.4 of its atom's shortest bond, so a change in that bond at the face changes the value by that alone.", "The cut breaks 7.4 Mo–O (2.01 Å), 7.4 W–O (2.04 Å) and 3.7 Mo–Mo (2.47 Å) bonds per nm², for the two new faces together.", "In r²SCAN+U (U = 3 eV on W and 2.7 eV on Mo) the crystal has a gap of 0.43 eV. Here it's relaxed and cut without the U, which our slabs keep only for closed shells, or for magnets with a clear gap. The slab's d or f electrons may still have settled in other orbitals than the crystal's, which isn't checked directly.", "The slab's atoms weren't shaken in DFT, so any distortion that orders the orbitals at the face may have been missed. In our tests with a U on six faces whose ions have a choice of orbitals, shaking lowered two surface energies, by 12 and 23%.", "The slab is bare and stoichiometric. A learned potential (PET-OMat) chose its cut and starting positions, from which r²SCAN relaxed it. A reconstruction may have been missed, and no other thickness was tried.", "The values leave out spin–orbit coupling.", "The remaining notes are on the crystal's structure and ground state.", "Without a U, r²SCAN can turn an insulating oxide or halide with moments into a metal.", "r²SCAN can give a metal moments that are too large, or that the real one lacks, and can choose the wrong order."], "caution": "The crystal's structure or ground state is in some doubt; see the notes after the results.", "values": {"surface_energy_J_per_m2": 1.87, "work_function_eV": 3.93, "tensile_surface_stress_averaged_over_directions_N_per_m": 0.3, "outer_atoms_move_out_from_slab_middle_A": {"O": -0.12}, "moment_within_spheres_of_topmost_atoms_μB": {"Mo": 1.13}, "their_moment_within_spheres_in_the_crystal_μB": {"Mo": 0.5}}, "structure": {"cell": {"a": 4.885, "b": 5.565, "c": 5.601, "alpha": 119.15, "beta": 90.15, "gamma": 90.21}, "sites": [["W", "2i", 0.0091, 0.0168, 0.2836], ["Mo", "2i", 0.4932, 0.5142, 0.7866], ["O", "2i", 0.193, 0.8034, 0.9106], ["O", "2i", 0.2171, 0.77, 0.3801], ["O", "2i", 0.2793, 0.2629, 0.8765], ["O", "2i", 0.2973, 0.2953, 0.4051]], "relaxed_in": "r²SCAN", "starting_structure": "a calculated one from the Alexandria database", "slab": {"atoms": 72, "thickness_A": 14.7, "surface_cell": {"a": 4.89, "b": 11.13, "gamma": 89.8}}}, "ground_state": {"method": "r²SCAN", "program": "dft", "energy_above_hull_meV_per_atom": 0, "magnetic_order": "antiferromagnetic"}, "notes_on_the_results": {"notes": ["The remaining notes are on the crystal's structure and ground state.", "The crystal's relaxation began in space group Cmmm with 6 atoms in the primitive cell, and didn't keep that symmetry.", "Against the structure on which the magnetic orders were first compared, the lowest one's relaxation strains the crystal by up to 1.1% and shifts atoms by up to 0.18 Å."]}, "run_times": {"this_property": ["The learned potential PET-OMat, first guess at the structure, which DFT may not use (24 atoms): 10 s on 4 vCPUs (AMD EPYC).", "The learned potential PET-OMat, screening and relaxations of candidate slabs, 3 runs (at most 96 atoms): from 1.7 min (1 face) to 8.6 min (12 faces) on 16 vCPUs (AMD EPYC), summing to 13 min.", "r²SCAN relaxation in a fixed cell (48 atoms, 56 k-points, spin-polarised, cell with vacuum, 10 steps): 30 min on 16 vCPUs (AMD EPYC).", "r²SCAN single point, 5 runs (spin-polarised): from 92 s (24 atoms, 840 k-points) to 4.2 min (72 atoms, 60 k-points, cell with vacuum) on 16 vCPUs (AMD EPYC), summing to 13 min.", "r²SCAN relaxation in a fixed cell, 2 runs (72 atoms, spin-polarised, cell with vacuum, 10 steps): 7.0 min (32 k-points) and 9.8 min (28 k-points) on 16 vCPUs (AMD EPYC).", "r²SCAN single point (72 atoms, 60 k-points, spin-polarised, cell with vacuum): 1.9 h on 16 vCPUs (AMD EPYC).", "Together these used 51 vCPU-hours.", "These runs were for 3 cuts of its faces together."]}}